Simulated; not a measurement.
{"formula": "CeWO4Cl", "space_group": "P2_1/c", "property": "the gap and the moments in HISS, a hybrid with two range separations", "method": {"name": "a middle-range hybrid, starting from the crystal as relaxed in r²SCAN+U (U = 1 eV on Ce and 3 eV on W)", "program": "dft", "run_in": "HISS", "in_general": "HISS has exact exchange only at middle range (Lucero et al., 2012). Spin–orbit coupling and zero-point motion are left out. Allowing for those, in our tests it usually beat HSE06 in main-group semiconductors above 1.5 eV (tetrahedral ones mostly within 0.3), copper and silver halides, and wide-gap ionic crystals, though there it stays too narrow. Narrower gaps were too wide, and transition-metal oxides' by up to 3 eV. The DFT code gives the levels and the moments, and our own scripts find the band edges among them.", "caveats": ["The authors of HISS fitted its three parameters partly to the band gaps of a small set of solids, and this crystal may have been among them."]}, "notes": ["The DFT code calculated the crystal as relaxed in r²SCAN+U, with no atom moved and in its magnetic order, in HISS, which has exact exchange only at middle range, on PBE: at most 36%, where two electrons are 0.8 Å apart, and none where they meet or are far apart."], "structure": {"cell": {"a": 19.69, "b": 5.961, "c": 7.734, "beta": 101.31}, "sites": [["Ce", "4e", 0.1049, 0.193, 0.1787], ["Ce", "4e", 0.3951, 0.6947, 0.574], ["W", "4e", 0.1776, 0.7486, 0.4875], ["W", "4e", 0.3225, 0.248, 0.8104], ["O", "4e", 0.1333, 0.0188, 0.4734], ["O", "4e", 0.1353, 0.0138, 0.91], ["O", "4e", 0.1701, 0.6854, 0.7148], ["O", "4e", 0.2321, 0.2482, 0.241], ["O", "4e", 0.2679, 0.7419, 0.0091], ["O", "4e", 0.3295, 0.1851, 0.0449], ["O", "4e", 0.3652, 0.5136, 0.2759], ["O", "4e", 0.3667, 0.5186, 0.8398], ["Cl", "4e", 0.0103, 0.734, 0.6311], ["Cl", "4e", 0.4896, 0.234, 0.1206]], "relaxed_in": "r²SCAN+U (U = 1 eV on Ce and 3 eV on W)", "starting_structure": "a measured one from the Crystallography Open Database"}, "values": {"band_gap_by_HISS_in_eV": 4.07, "excess_of_the_least_direct_gap_over_the_band_gap_by_HISS_in_eV": 0}, "notes_on_the_results": {"notes": ["Band gap (HISS): 4.07 eV, direct, at the zone-boundary point k = (0.5, 0, 0). Both edges belong to the majority spin. The conduction bands are as low at Γ, to within 0.01 eV. That is from a start with the d or f orbitals filled another way. From the usual start a spin turned over, and the run ended within 1 meV per atom of it, with no atom moved. r²SCAN+U's own gap is 1.39 eV, and direct. Here k is in the reciprocal axes of the conventional cell.", "Moments in HISS: Ce2 0.96 (0.95 before), Ce1 0.96 (0.95 before) μB, with a net moment of 0.50 μB per formula unit."]}, "run_times": {"this_calculation": ["HISS single point with band energies, 2 runs (56 atoms, 8 k-points, bands at 4 k-points, spin-polarised): 84 to 88 min each on 32 vCPUs.", "PBEsol+U single point, with its SCF unconverged, 2 runs (56 atoms, 4 k-points, spin-polarised): 7.3 to 12 min each on 4 vCPUs (AMD EPYC).", "PBEsol+U single point (56 atoms, 4 k-points, spin-polarised): 10 min on 16 vCPUs (Intel Xeon).", "PBEsol+U single point (56 atoms, 4 k-points, spin-polarised): 2.6 min on 4 vCPUs (AMD EPYC).", "PBEsol+U search for the lowest filling of the orbitals (56 atoms, 4 k-points, spin-polarised, light settings): 7.2 min on 16 vCPUs (Intel Xeon).", "Together these used 98 vCPU-hours."]}}